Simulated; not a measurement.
{"formula": "TiSnS4", "space_group": "P2/m", "property": "optical response and colour of a metal", "method": {"name": "r²SCAN+rVV10", "program": "dft", "known_error": "In our tests on 21 metals, its reflectance near 633 nm missed the measured one by 4 percentage points in the median, but by 19 to 28 in copper, TiN and AuAl₂, and in an earlier test by 38 in VN."}, "notes": ["The spectrum is that of independent particles, without local fields or spin–orbit coupling. The free electrons' damping isn't calculated, but taken as 0.1 eV. The transitions between bands are smeared by 0.1 eV, and their lifetimes, which would smooth peaks and dips, are left out.", "A reflectance is a flat surface's at normal incidence, and the colour is that of its mirror reflection in daylight. They and ε are means over polarisations. The film is free-standing and has that mean ε, and the sunlight is AM1.5G. The sphere is far smaller than the wavelength, and a value for a range is a mean over photon energy. The dip is the lowest clear local minimum from 390 to 750 nm, and its place is only rough.", "Local fields would change ε most for light polarised perpendicular to its layers."], "caution": "The crystal's structure or ground state is in some doubt; see the notes after the results.", "structure": {"cell": {"a": 6.24, "b": 3.535, "c": 5.831, "beta": 88.96}, "sites": [["Ti", "1a", 0, 0, 0], ["Sn", "1e", 0.5, 0.5, 0], ["S", "2m", 0.3207, 0, 0.2468], ["S", "2n", 0.1543, 0.5, 0.7594]], "relaxed_in": "r²SCAN+rVV10", "starting_structure": "a calculated one from the Open Quantum Materials Database"}, "values": {"unscreened_plasma_energy_of_free_electrons_eV": null, "polarisation_of_plasmon_and_onset": "none, as they are those of the mean ε", "lowest_plasmon_eV": null, "interband_onset_eV": 1.02, "reflectance_percent": {"450 nm": 27, "550 nm": 36, "633 nm": 35, "650 nm": 34}, "permittivity_at_633_nm": {"ε1": 10, "ε2": 8.6}, "dip_in_reflectance": {"wavelength_nm": 420, "reflectance_percent": 26}, "interband_ε2": {"0.5 eV": 0.06, "0.75 eV": 0.18, "1 eV": 0.79, "1.25 eV": 7.2, "1.5 eV": 9.9, "2 eV": 8.9, "3 eV": 4.7, "5 eV": 6.3}, "colour_CIELAB": {"L*": 65, "a*": -2, "b*": 11, "C*": 11}, "sunlight_absorbed_by_an_opaque_piece_percent": 66, "daylight_through_a_10_nm_film_percent": 43, "width_of_hyperbolic_range_eV": 0.0, "absorption_of_a_small_sphere_in_water_um2_per_um3": {"400 to 700 nm": 11, "700 to 1350 nm": 2.8}, "mean_interband_ε2_from_800_to_2500_nm": 3.6}, "ground_state": {"method": "r²SCAN+rVV10", "program": "dft", "energy_above_hull_meV_per_atom": 73, "magnetic_order": "none"}, "notes_on_the_results": {"notes": ["In this method it is a semimetal, whose few free carriers depend on how the Fermi level is smeared. Their plasma energy comes out about 0.5 eV (0.5 at 19° from c, 0.5 at 18° from a and 0.4 along b), which is too rough to count as a value, and the plasmon gets none either.", "Up to 8 eV, the mean ε₂ of the transitions between bands has local peaks of 10 at 1.5 eV, 10 at 2.2 eV, 10 at 4.2 eV and 9.8 at 6.2 eV. It first reaches 1 at 1.02 eV.", "At 633 nm, by axis, ε is 8.0 + 4.7i at 17° from c, 11 + 11i at 18° from a and 11 + 9.6i along b. Depending on the polarisation, the reflectance runs from 27 to 40%, a contrast of 13 points.", "Between 0.5 and 5 eV, a small sphere of it in water absorbs with its most prominent peak at 2.44 eV, where its cross-section for each volume is 16 μm² per μm³ and ε is 1.9 + 7.9i for the polarisation that absorbs most. By 5 eV that cross-section has risen further, to 43. The sphere's plasmon needs ε₁ near −3.5 and a small ε₂.", "From 6.20 eV to 7.32 eV, ε₁ is negative for one polarisation and positive for another. But to count as hyperbolic it has to be larger in size than ε₂ in both, and no such range is 0.05 eV wide. Within that stretch it comes nearest at 6.64 eV, where ε is −3.0 + 6.6i at 14° from a and 4.1 + 8.2i at 15° from c.", "The remaining notes are on the crystal's structure and ground state.", "The crystal's relaxation moved far from the starting structure.", "The ground state's bands, in r²SCAN+rVV10, touch or overlap only slightly, and that functional can close a real gap."]}, "run_times": {"this_property": ["r²SCAN+rVV10 single point with independent-particle optics (6 atoms, 450 k-points, 225-point k-mesh for the optics, 68 bands, k·p interpolation between the k-points): 41 s on 4 vCPUs (AMD EPYC)."]}}